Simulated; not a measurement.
{"formula": "Y5CoTe2", "space_group": "Pnma", "property": "electric field gradients and quadrupole couplings", "method": {"name": "r²SCAN+rVV10", "program": "dft", "known_error": "In our tests on 74 crystals, none a known magnet or with a U, 83 quadrupole couplings lay typically 10% from the measured ones, but small ones can be far off, and in four salts with nearly degenerate d orbitals Fe's Mössbauer splittings were mostly 1.6 to 3 times too large."}, "notes": ["The gradients are for atoms at rest. Vzz is the tensor's principal value of largest size. A coupling is the size of eQVzz/h, for the isotope's tabulated quadrupole moment Q (Stone, IAEA, INDC(NDS)-0833, 2021). A site's number counts its element's sites in the structure's order.", "Spin–orbit coupling is left out, which can move the gradients at and beside Te. In our tests it moved some heavy elements' by next to nothing, and Bi's in Bi₂Se₃ by over half.", "The gradients are those of the magnetic state, whose order, uneven filling of the orbitals or slight distortion can give a site a gradient or an asymmetry that the structure's symmetry forbids. Where it makes a site's atoms differ, the largest is given. An NQR line leaves out the hyperfine field of that order, which would split it.", "The remaining notes are on the crystal's structure and ground state.", "r²SCAN+rVV10 can give a metal moments that are too large, or that the real one lacks, and can choose the wrong order."], "caution": "Some of these results are doubtful; see the notes after them.", "values": {"sites": {"Y1": {"Vzz_1e21_V_per_m2": -7.24, "asymmetry": 0.6}, "Y2": {"Vzz_1e21_V_per_m2": -6.94, "asymmetry": 0.17}, "Y3": {"Vzz_1e21_V_per_m2": -8.02, "asymmetry": 0.19}, "Y4": {"Vzz_1e21_V_per_m2": -7.97, "asymmetry": 0.63}, "Co": {"Vzz_1e21_V_per_m2": -2.61, "asymmetry": 0.71, "Vzz_axis": "at 85° to its shortest bond (to Y)", "isotope": "59Co", "quadrupole_coupling_size_MHz": 26.5, "highest_NQR_line_MHz": 5.37}, "Te": {"Vzz_1e21_V_per_m2": -4.87, "asymmetry": 0.47}}}, "structure": {"cell": {"a": 12.338, "b": 8.604, "c": 7.949}, "sites": [["Y", "4c", 0.0011, 0.25, 0.0497], ["Y", "4c", 0.1868, 0.25, 0.6307], ["Y", "4c", 0.2975, 0.25, 0.1622], ["Y", "8d", 0.07, 0.5456, 0.3274], ["Co", "4c", 0.0122, 0.25, 0.4167], ["Te", "8d", 0.1754, 0.008, 0.9418]], "relaxed_in": "r²SCAN+rVV10", "starting_structure": "a calculated one from the Alexandria database"}, "ground_state": {"method": "r²SCAN+rVV10", "program": "dft", "energy_above_hull_meV_per_atom": 23, "magnetic_order": "antiferromagnetic"}, "notes_on_the_results": {"notes": ["By Löwdin's projections, Co's d orbitals hold 7.86 electrons, and dxy + dx²−y² − (dxz + dyz)/2 − dz² is +0.01, with z along the axis of Vzz. These counts move charge from anions to cations, so they compare only between sites with like neighbours, and to about 0.03 electron. A positive imbalance makes Vzz more positive, but uneven p orbitals, which aren't counted, often outweigh it.", "At Y1, Y2, Y3, Y4 and Te, a coarser mesh of k-points may change the gradient by up to a quarter, or by 0.04 × 10²¹ V/m² where it is small."]}, "run_times": {"this_property": ["r²SCAN+rVV10 single point with electric field gradients, 2 runs (32 atoms, spin-polarised): 10 min (72 k-points) and 13 min (120 k-points) on 16 vCPUs (Intel Xeon).", "r²SCAN+rVV10 single point (32 atoms, 120 k-points, spin-polarised): 15 min on 16 vCPUs (Intel Xeon).", "Together these used 10 vCPU-hours."]}}